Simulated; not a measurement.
{"formula": "ZrS", "space_group": "P4/nmm", "property": "phonon-limited electrical resistivity", "method": {"name": "An attempt at harmonic phonons and their coupling to the electrons by linear response in r²SCAN, without spin–orbit coupling", "program": "dft", "known_error": "In our tests, several metals that have been made had an imaginary phonon in PBEsol, and of the 48 that didn't, three had one in r²SCAN."}, "values": {"resistivity_300K_microohm_cm": null}, "structure": {"origin_choice": 2, "cell": {"a": 3.602, "c": 5.552}, "sites": [["Zr", "2c", 0.25, 0.25, 0.1861], ["S", "2c", 0.25, 0.25, 0.7036]], "relaxed_in": "r²SCAN", "starting_structure": "a calculated one from the Materials Project"}, "ground_state": {"method": "r²SCAN", "program": "dft", "energy_above_hull_meV_per_atom": 197, "magnetic_order": "none"}, "notes_on_the_results": {"notes": ["No value is given. In r²SCAN it has an imaginary harmonic phonon, of 2.4i meV at Γ, but the energy's curvature along that mode is only −0.096 eV/Å². That is small enough to be an error of the meshes or the functional. Over the two modes of that frequency, Zr has 63% of the atoms' mean square displacement and S 37%. That displacement is 100% in the plane of a and b. Of the mean square motion between Zr and its nearest neighbours (S), 2% is along the bonds and the rest across them. There were 2 runs, in which the phonons' mesh, the k-points and the Fermi surface's mesh stood for supercells of the following widths. At 11, 33 and 89 Å, a calculated phonon was imaginary, at 0.6i meV. At 11, 44 and 89 Å, a calculated phonon was imaginary, at 2.4i meV.", "The remaining notes are on the crystal's structure and ground state.", "The crystal lies 197 meV per atom above another structure of this formula, one built by analogy with a form of HfS, in space group P-6m2."]}, "run_times": {"this_property": ["r²SCAN single point (4 atoms, 128 k-points): 3 s on 4 vCPUs (Intel Xeon 6975P-C).", "r²SCAN relaxation, 2 runs (4 atoms): 8 s (500 k-points, 5 steps) and 16 s (2,904 k-points, 6 steps) on 4 vCPUs.", "r²SCAN DFPT electron–phonon coupling with its ground state, Boltzmann resistivity and Eliashberg equations, stopped early after an imaginary phonon, 2 runs (4 atoms, 18-point q-mesh): 4.2 min (486 k-points) and 8.3 min (1,152 k-points) on 16 vCPUs (AMD EPYC).", "Together these used 3.4 vCPU-hours."]}}